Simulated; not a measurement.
{"formula": "Sr3Pd4Bi2", "space_group": "C2/m", "property": "Bader charges", "method": {"name": "r²SCAN+rVV10, with Bader's analysis of the density", "program": "our DFT code", "known_error": "In our tests on over 100 crystals, our DFT code's and VASP's mean charges of an element differed by 0.01 e in the median, and by about 0.3 e at most, in perchlorates, where our DFT code's match a calculation with all the electrons."}, "notes": ["Sites are numbered by element in the order of the structure's list, and are given only where an element's atoms differ by 0.05 e or more.", "A Bader charge is not an oxidation state: in a salt it's usually smaller, and in an alloy it also counts how the atoms share the space.", "Our own script averages the atoms' charges, and gives any maximum of the density on a bond between two like atoms of a non-metal or metalloid to those atoms.", "Electrons between the atoms, as in an electride, count as an atom's unless the density has a maximum there.", "The values leave out spin–orbit coupling."], "structure": {"cell": {"a": 10.851, "b": 4.71, "c": 9.059, "beta": 96.72}, "sites": [["Sr", "2a", 0, 0, 0], ["Sr", "4i", 0.3705, 0, 0.6158], ["Pd", "4i", 0.0795, 0, 0.6273], ["Pd", "4i", 0.2592, 0, 0.9137], ["Bi", "4i", 0.33, 0, 0.2194]], "relaxed_in": "r²SCAN+rVV10", "starting_structure": "a calculated one from the Alexandria database"}, "values": {"mean_charges_e": {"Sr": 1.38, "Pd": -0.8, "Bi": -0.48}, "charges_of_unlike_sites_e": {"Sr1": 1.43, "Sr2": 1.35, "Pd1": -0.92, "Pd2": -0.67}, "mean_basin_volumes_Å3": {"Sr": 20.1, "Pd": 25.5, "Bi": 33.7}}, "ground_state": {"method": "r²SCAN+rVV10", "program": "our DFT code", "energy_above_hull_meV_per_atom": 60, "magnetic_order": "none"}, "run_times": {"this_property": ["Our DFT code, r²SCAN+rVV10 single point with Bader charges (9 atoms, 432 k-points): 20 s on 16 vCPUs (AMD EPYC)."]}}